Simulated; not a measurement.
{"formula": "Hf4Zn2Al5", "space_group": "P2/m", "property": "relaxed structure and formation energy", "method": {"name": "r²SCAN", "program": "dft", "known_error": "On alloys and other crystals with few anions or none in our tests, it missed measured formation enthalpies by 0.05 eV per atom and volumes by 1.5% on average. Its competing phases and elements may have used any of our builds. Put on one zero, their energies agreed within 0.13 meV per atom in nine of ten, but about one magnetic run in fifty ended in another state."}, "notes": ["A learned potential took the relaxation's first steps, and DFT finished it. No distortion of lower symmetry was looked for, except any that an order of spins or orbitals brings, so the crystal may be unstable against one.", "The values with spin–orbit coupling rest on a further run, with no atom moved. All the others leave it out.", "The hull is built from a list of measured and predicted phases of these elements, in the same method. Most of those were relaxed by a learned potential and then loosely by DFT, which in a few left the potential's cell as it was.", "In our tests the cohesive energies of 22 transition metals missed by 0.4 eV per atom on average, and a compound carries its elements' errors in proportion.", "The states at the Fermi level are averaged over about 0.1 eV.", "A label such as Hf1 counts that element's sites, in the structure's order.", "The formation energy is relative to hcp Hf, hcp Zn and fcc Al.", "Our list of phases has no other structure of this formula, so none was compared."], "structure": {"cell": {"a": 7.025, "b": 3.035, "c": 9.186, "beta": 94.57}, "sites": [["Hf", "2m", 0.2194, 0, 0.5548], ["Hf", "2m", 0.3379, 0, 0.112], ["Zn", "2n", 0.4421, 0.5, 0.3663], ["Al", "1b", 0, 0.5, 0], ["Al", "2n", 0.0708, 0.5, 0.295], ["Al", "2n", 0.3047, 0.5, 0.8334]], "relaxed_in": "r²SCAN", "before_relaxation": {"source": "a calculated one from the Alexandria database", "space_group": "P2/m", "cell": {"a": 7.074, "b": 3.035, "c": 9.272, "beta": 94.58}, "sites": [["Hf", "2m", 0.216, 0, 0.5555], ["Hf", "2m", 0.3381, 0, 0.1102], ["Zn", "2n", 0.4425, 0.5, 0.3664], ["Al", "1b", 0, 0.5, 0], ["Al", "2n", 0.0718, 0.5, 0.2944], ["Al", "2n", 0.3031, 0.5, 0.8327]]}}, "values": {"formation_energy_eV_per_atom": -0.367, "energy_above_hull_meV_per_atom": 112, "cohesive_energy_eV_per_atom": 4.58, "band_gap_eV": 0.0, "states_at_fermi_level_per_eV_per_atom": 0.41, "unenhanced_sommerfeld_coefficient_mJ_per_K2_per_mol_of_atoms": 0.98, "density_g_per_cm3": 8.33, "volume_Å3_per_atom": 17.75, "magnetic_order": "none", "formation_energy_with_spin_orbit_eV_per_atom": -0.367, "band_gap_with_spin_orbit_eV": 0.0, "states_at_fermi_level_with_spin_orbit_per_eV_per_atom": 0.42, "dimensions_of_bonding": 3, "is_polar": false, "nearest_neighbours_Å": {"Zn–Zn": 2.53, "Zn–Al": 2.64, "Al–Al": 2.72, "Hf–Zn": 2.83}, "neighbours": {"Hf1": "4 Zn (2 at 2.86 and 2 at 2.87 Å), 6 Al (2 at 2.95, 2 at 2.97 and 2 at 2.99 Å) and 3 Hf (2 at 3.03 and 1 at 3.16 Å)", "Hf2": "2 Zn at 2.83 Å, 8 Al at 2.93 to 3.02 Å and 3 Hf (2 at 3.03 and 1 at 3.19 Å)", "Zn": "3 Zn (1 at 2.53 and 2 at 3.03 Å), 2 Al at 2.64 and 2.65 Å and 6 Hf (2 at 2.83, 2 at 2.86 and 2 at 2.87 Å)", "Al1": "6 Al (2 at 2.72, 2 at 2.73 and 2 at 3.03 Å) and 4 Hf at 2.93 Å", "Al2": "1 Zn at 2.64 Å, 4 Al (1 at 2.72, 1 at 2.80 and 2 at 3.03 Å) and 6 Hf (2 at 2.95, 2 at 2.97 and 2 at 3.02 Å)", "Al3": "1 Zn at 2.65 Å, 4 Al (1 at 2.73, 1 at 2.80 and 2 at 3.03 Å) and 6 Hf (2 at 2.94, 2 at 2.97 and 2 at 2.99 Å)"}, "lowest_mixture_of_other_formulas": [{"formula": "Hf2ZnAl3", "space_group": "R-3m", "share_of_atoms": 0.654, "formation_energy_eV_per_atom": -0.5, "structure_is_from": "the Materials Project"}, {"formula": "HfZnAl", "space_group": "Imma", "share_of_atoms": 0.218, "formation_energy_eV_per_atom": -0.435, "structure_is_from": "the Materials Project"}, {"formula": "Hf4Al3", "space_group": "P6/mmm", "share_of_atoms": 0.127, "formation_energy_eV_per_atom": -0.446, "structure_is_from": "the Materials Project"}], "energy_above_that_mixture_meV_per_atom": 112}, "notes_on_the_results": {"notes": ["No lower state came from starting with parallel or opposed spins."]}, "run_times": {"relaxation_and_ground_state": ["The learned potential PET-MAD, first guess at the structure, which DFT may not use (11 atoms): 9 s on 4 vCPUs (Intel Xeon).", "r²SCAN single point, 3 runs (11 atoms): from 9 s (160 k-points, light settings) to 36 s (48 k-points, spin-polarised) on 4 vCPUs, summing to 55 s.", "r²SCAN single point, 9 runs: from 6 s (11 atoms, 160 k-points, spin-polarised, light settings) to 23 s (22 atoms, 80 k-points, spin-polarised, light settings) on 16 vCPUs, summing to 1.8 min.", "r²SCAN relaxation (11 atoms, 192 k-points, 5 steps): 10 s on 16 vCPUs (AMD EPYC).", "r²SCAN single point with band energies (11 atoms, 264 k-points, bands at 324 k-points): 24 s on 16 vCPUs (Intel Xeon).", "r²SCAN single point with density of states (11 atoms, 96 k-points, 768-point k-mesh for the density of states): 10 s on 16 vCPUs (AMD EPYC).", "r²SCAN+SOC single point with density of states (11 atoms, 96 k-points, 768-point k-mesh for the density of states): 27 s on 16 vCPUs (AMD EPYC).", "Together these used 53 vCPU-minutes."]}}